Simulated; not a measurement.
{"formula": "Y3PtAgAuIn3", "space_group": "P-6", "property": "electric field gradients and quadrupole couplings", "method": {"name": "r²SCAN", "program": "dft", "known_error": "These runs use's own PAW data, which differ from the ground state's."}, "notes": ["The gradients are for atoms at rest. Vzz is the tensor's principal value of largest size. A coupling is the size of eQVzz/h, for the isotope's tabulated quadrupole moment Q (Stone, IAEA, INDC(NDS)-0833, 2021).", "Spin–orbit coupling is left out, which can move the gradients at and beside Pt, Au and In. In our tests it moved some heavy elements' by next to nothing, and Bi's in Bi₂Se₃ by over half.", "We haven't compared a gradient at Pt with measurement, so the known error doesn't cover it."], "caution": "Some of these results are doubtful; see the notes after them.", "values": {"sites": {"Y": {"Vzz_1e21_V_per_m2": 4.3, "asymmetry": 0.37}, "Pt": {"Vzz_1e21_V_per_m2": 34.0, "asymmetry": 0.0}, "Ag": {"Vzz_1e21_V_per_m2": 6.08, "asymmetry": 0.0}, "Au": {"Vzz_1e21_V_per_m2": 25.6, "asymmetry": 0.0, "Vzz_axis": "along c", "isotope": "197Au", "quadrupole_coupling_size_MHz": 339, "highest_NQR_line_MHz": 169}, "In": {"Vzz_1e21_V_per_m2": -7.96, "asymmetry": 0.35, "isotope": "115In", "quadrupole_coupling_size_MHz": 149, "highest_NQR_line_MHz": 24.5}}}, "structure": {"cell": {"a": 7.791, "c": 3.843}, "sites": [["Y", "3j", 0.3213, 0.0695, 0], ["Pt", "1b", 0, 0, 0.5], ["Ag", "1c", "1/3", "2/3", 0], ["Au", "1f", "2/3", "1/3", 0.5], ["In", "3k", 0.0692, 0.6661, 0.5]], "relaxed_in": "r²SCAN", "starting_structure": "a calculated one from the Open Quantum Materials Database"}, "ground_state": {"method": "r²SCAN", "program": "dft", "energy_above_hull_meV_per_atom": 0, "magnetic_order": "none"}, "notes_on_the_results": {"notes": ["By Löwdin's projections in the DFT code, Au's d orbitals hold 9.58 electrons, and dxy + dx²−y² − (dxz + dyz)/2 − dz² is −0.03, with z along the axis of Vzz. These counts move charge from anions to cations, so they compare only between sites with like neighbours, and to about 0.03 electron. A positive imbalance makes Vzz more positive, but uneven p orbitals, which aren't counted, often outweigh it.", "The gradient at Pt is what is left of large parts that cancel.", "The gradient at Au is less sure than the known error says. Those of linear gold(I) were 11 to 38% too small, and those of square-planar gold(III) up to 1.9 mm/s off, most of all where the measured one is near zero.", "At Y, Pt, Ag and In, a coarser mesh of k-points may change the gradient by up to a quarter, or by 0.04 × 10²¹ V/m² where it is small."]}, "run_times": {"this_property": ["r²SCAN single point with electric field gradients (9 atoms, 2,268 k-points): 1.8 min on 4 vCPUs (Intel Xeon).", "r²SCAN single point with electric field gradients on a coarser k-mesh as a check (9 atoms, 1,088 k-points): 90 s on 4 vCPUs (Intel Xeon).", "r²SCAN single point (9 atoms, 637 k-points): 47 s on 4 vCPUs (AMD EPYC).", "Together these used 16 vCPU-minutes."]}}